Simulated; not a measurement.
{"formula": "TiAl", "space_group": "P4/mmm", "property": "core-level binding energy in X-ray photoemission", "of": {"line": "Al 2p3/2"}, "method": {"name": "HSE06 without the valence electrons' spin–orbit coupling, with a core electron lifted to the Fermi level on one atom in a supercell of 32 atoms, and the valence electrons relaxed (ΔSCF)", "program": "dft", "known_error": "In our tests without moments, this calculation in HSE06 missed 25 measured lines of B to Ti by 0.45 eV on average, mostly on the low side."}, "notes": ["The spins were started in the crystal's antiferromagnetic order.", "The energies are the calculation's own, with no measured line to set their scale. In the supercell, the DFT code's search for a lower state of the electrons was off. Satellites, vibrations and surfaces are left out."], "caution": "Some of these results are doubtful; see the notes after them.", "structure": {"cell": {"a": 2.81, "c": 4.075}, "sites": [["Ti", "1a", 0, 0, 0], ["Al", "1d", 0.5, 0.5, 0.5]], "relaxed_in": "r²SCAN", "starting_structure": "a calculated one from the Materials Project"}, "values": {"binding_energy_from_the_fermi_level_eV": null, "counted_from": "the Fermi level"}, "ground_state": {"method": "r²SCAN", "program": "dft", "energy_above_hull_meV_per_atom": 0, "magnetic_order": "antiferromagnetic", "kind_of_order_is_decided_in_this_method": false}, "notes_on_the_results": {"notes": ["Without any hole, the electrons ended with other moments in HSE06, and so not in the crystal's own state. These numbers are that other state's, and aren't counted as this crystal's values.", "These are the figures that aren't counted. Al 72.14 eV. The same calculation in plain r²SCAN gives 73.48 eV. Part of that difference is the core's own, and alike in all of the element's crystals.", "The remaining notes are on the crystal's structure and ground state.", "The magnetic order is undecided, since the lowest states are too close to rank with confidence. Only some starts reach its moments, and DFT often gives such a metal moments that the real one lacks, so this one's may not be real."]}, "run_times": {"this_property": ["HSE06 single point (4 atoms, 600 k-points, spin-polarised): 4.6 min on 16 vCPUs (AMD EPYC).", "HSE06 ΔSCF core-level binding energy from a ground state and a core-hole run (32 atoms, 75 k-points, spin-polarised): 56 min on 32 vCPUs (AMD EPYC).", "r²SCAN single point (4 atoms, 600 k-points, spin-polarised): 5 s on 4 vCPUs (AMD EPYC).", "r²SCAN ΔSCF core-level binding energy from a ground state and a core-hole run (32 atoms, 75 k-points, spin-polarised): 1.8 min on 16 vCPUs (AMD EPYC).", "Together these used 31 vCPU-hours."]}}